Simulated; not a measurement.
{"formula": "RbAgCu2Cl4", "space_group": "I222", "property": "spin–orbit splittings at the band edges", "method": {"name": "r²SCAN with spin–orbit coupling", "program": "dft", "known_error": "In our tests on 11 semiconductors with no atom heavier than tellurium, r²SCAN's split-off energies were typically 5% under the measured ones (in Carrier and Wei, arXiv:cond-mat/0403409), while its gaps are usually too narrow, and its spin splittings have had only one test against measurement (Sakano et al., arXiv:1205.3005)."}, "notes": ["The bands, and so the gap, were made self-consistent with spin–orbit coupling, with no atom moved.", "Coordinates of k are in the reciprocal axes of the conventional cell.", "The remaining notes are on the crystal's structure and ground state.", "r²SCAN binds monovalent Cu in halides too weakly against divalent Cu and the metal, by 0.3 to 0.5 eV for each Cu atom in our tests against measurement. So it makes the real CuCl, CuBr and CuI unstable, and halides with less Cu too stable.", "r²SCAN+rVV10 puts Cu's and Ag's filled d levels too high, so such a compound's gap is typically 1 to 2 eV too narrow, and can close."], "values": {"r²SCAN_gap_without_the_coupling_eV": 2.16, "r²SCAN_gap_with_the_coupling_eV": 2.15, "valence_top_at": "zone-boundary point k = (0, 0, 1)", "conduction_bottom_at": "Γ", "valence_spin_splitting_meV": 0, "valence_spin_splitting_coefficient_α_eV_Å": "under 0.05", "conduction_spin_splitting_meV": 0, "conduction_spin_splitting_coefficient_α_eV_Å": "under 0.05"}, "structure": {"cell": {"a": 6.64, "b": 7.596, "c": 7.908}, "sites": [["Rb", "2a", 0, 0, 0], ["Ag", "2c", 0, 0, 0.5], ["Cu", "4j", 0, 0.5, 0.1637], ["Cl", "8k", 0.2465, 0.3214, 0.8152]], "relaxed_in": "r²SCAN+rVV10", "starting_structure": "a calculated one from the Alexandria database"}, "ground_state": {"method": "r²SCAN+rVV10", "program": "dft", "energy_above_hull_meV_per_atom": 43, "magnetic_order": "none"}, "notes_on_the_results": {"notes": ["Without the coupling, neither edge is a threefold level that lies clear of the other bands, so no split-off energy is given.", "Spins at the valence edge: the band's two branches lie within 1 meV of each other. Near the zone-boundary point k = (0, 0, 1) they have no splitting that is linear in k, or one with a coefficient under 0.05 eV Å. The fit gives about 0.023, which is too small to be resolved here.", "Spins at the conduction edge: the band's two branches lie within 1 meV of each other. Near Γ they have no splitting that is linear in k, or one with a coefficient under 0.05 eV Å."]}, "run_times": {"this_property": ["r²SCAN single point, 2 runs (8 atoms): 15 s (192 k-points) and 16 s (45 k-points) on 4 vCPUs (Intel Xeon).", "r²SCAN single point with band energies, 2 runs (8 atoms, 45 k-points): 14 s (bands at 51 k-points) and 15 s (bands at 8 k-points) on 4 vCPUs (Intel Xeon).", "r²SCAN+SOC single point with band energies (8 atoms, 45 k-points, with a search for the band edges over many further k-points): 46 s on 16 vCPUs (Intel Xeon).", "Together these used 16 vCPU-minutes."]}}